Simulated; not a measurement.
{"material": "Rh2CuSn", "structure_type": "space group Fm-3m", "space_group": "Fm-3m (225)", "method": "Plane-wave PAW DFT, on a perfect, fully ordered crystal. r²SCAN, PBEsol and RPBE each relaxed it at 0 K within its space group, and searched its primitive cell for a lower electronic or magnetic state. Each keeps its own lattice. The main method is r²SCAN, whose lattice and moments any further method takes, with no such search. Spin–orbit coupling is left out unless it's named. Each film or square line is a flawless single crystal at 295 K, with the bulk's bands, and with walls that are assumed to scatter every electron diffusely. Grain boundaries, liners, surface states and confinement are left out, so the narrowest widths only show that model's limit. It's solved in the relaxation-time approximation, in which each state takes the transport time of the nearest patch of the Fermi surface in the bulk's full Boltzmann solution for scattering by phonons. A mean is over 192 evenly spread orientations, as for long grains in series.", "lab_check": "This model passed its lab check on elemental metals' films. With diffuse faces the main method differed from 16 measured rises in resistivity of thin single-crystal films, of 6 elemental metals and nearly all from one laboratory, by 39% on average (12 too low), where our limit for passing is 50%, and gave about half of the one magnet's. It differed from 12 less certain values by a factor of 1.5 on average. An earlier study of this model missed a stricter limit on more films. Lines are unchecked. No compound has a firm check.", "conventional_cell_by_method": {"r²SCAN": {"a_A": 6.1543}, "PBEsol": {"a_A": 6.1275}, "RPBE": {"a_A": 6.2627}}, "primitive_cell_in_r²SCAN": {"vectors_A": [[0.0, 3.0772, 3.0772], [3.0772, 0.0, 3.0772], [3.0772, 3.0772, 0.0]], "fractional_sites": [["Rh", 0.25, 0.25, 0.25], ["Rh", 0.75, 0.75, 0.75], ["Cu", 0.0, 0.0, 0.0], ["Sn", 0.5, 0.5, 0.5]]}, "largest_difference_from_a_fuller_solution_on_the_Cartesian_axes_at_5_to_20_nm_percent": {"r²SCAN": 1.0, "PBEsol": 0.9, "RPBE": 0.9, "r²SCAN with spin–orbit coupling": 0.7}, "widths_nm": [2, 3, 4, 5, 7, 10, 15, 20, 30, 50], "mean_resistivity_uohm_cm": {"r²SCAN": {"bulk": 4.63, "film": [30.9, 23.4, 19.3, 16.8, 13.7, 11.3, 9.23, 8.14, 6.99, 6.02], "line": [69.1, 48.2, 37.7, 31.3, 23.9, 18.3, 13.8, 11.6, 9.24, 7.35]}, "PBEsol": {"bulk": 4.75, "film": [31.2, 23.6, 19.5, 17.0, 13.9, 11.4, 9.35, 8.26, 7.1, 6.14], "line": [69.4, 48.5, 37.9, 31.5, 24.1, 18.4, 14.0, 11.7, 9.35, 7.46]}, "RPBE": {"bulk": 5.45, "film": [33.8, 25.6, 21.3, 18.5, 15.2, 12.6, 10.3, 9.16, 7.93, 6.9], "line": [73.7, 51.6, 40.4, 33.7, 25.9, 19.9, 15.2, 12.8, 10.3, 8.29]}, "r²SCAN with spin–orbit coupling": {"bulk": 4.84, "film": [31.6, 23.9, 19.8, 17.2, 14.1, 11.6, 9.51, 8.39, 7.22, 6.24], "line": [70.2, 49.1, 38.4, 31.9, 24.4, 18.7, 14.2, 11.9, 9.5, 7.58]}}, "least_and_most_of_the_orientations_tried_in_r²SCAN_uohm_cm": {"film": {"5 nm": [11.1, 23.8], "10 nm": [8.11, 15.1], "20 nm": [6.4, 10.1]}, "line": {"5 nm": [21.2, 37.5], "10 nm": [13.2, 22.0], "20 nm": [9.07, 13.7]}}, "by_top_face_in_r²SCAN_uohm_cm": {"(001), with the current along [110]": {"film": {"5 nm": 23.8, "10 nm": 15.1, "20 nm": 10.1}, "line": {"5 nm": 34.4, "10 nm": 19.7, "20 nm": 12.1}}, "(001), with the current at right angles to [110]": {"film": {"5 nm": 23.8, "10 nm": 15.1, "20 nm": 10.1}, "line": {"5 nm": 34.4, "10 nm": 19.7, "20 nm": 12.1}}, "(110), with the current along [1-10]": {"film": {"5 nm": 11.1, "10 nm": 8.11, "20 nm": 6.4}, "line": {"5 nm": 34.4, "10 nm": 19.7, "20 nm": 12.1}}, "(110), with the current at right angles to [1-10]": {"film": {"5 nm": 14.5, "10 nm": 10.5, "20 nm": 8.02}, "line": {"5 nm": 37.3, "10 nm": 21.8, "20 nm": 13.5}}, "(111), with the current along [10-1]": {"film": {"5 nm": 17.9, "10 nm": 11.6, "20 nm": 8.1}, "line": {"5 nm": 34.7, "10 nm": 19.8, "20 nm": 12.2}}, "(111), with the current at right angles to [10-1]": {"film": {"5 nm": 17.9, "10 nm": 11.6, "20 nm": 8.1}, "line": {"5 nm": 28.9, "10 nm": 17.0, "20 nm": 10.9}}}, "mean_resistivity_of_a_10_nm_line": {"range_across_methods_as_percent_of_their_mean": 8.5, "over_copper's_in_the_same_functional": {"r²SCAN": 2.25, "PBEsol": 2.3, "RPBE": 2.29, "r²SCAN with spin–orbit coupling": 2.3}}, "mean_resistivity_of_a_5_nm_line": {"range_across_methods_as_percent_of_their_mean": 7.4, "over_copper's_in_the_same_functional": {"r²SCAN": 2.16, "PBEsol": 2.19, "RPBE": 2.18, "r²SCAN with spin–orbit coupling": 2.2}}, "run_times": ["r²SCAN relaxation of the crystal, with a search for lower electronic states, in the DFT code (4 atoms): 44 s on 32 vCPUs (AMD EPYC 9755).", "PBEsol relaxation of the crystal, with a search for lower electronic states, in the DFT code (4 atoms): 58 s on 32 vCPUs (Intel Xeon).", "RPBE relaxation of the crystal, with a search for lower electronic states, in the DFT code (4 atoms): 16 s on 32 vCPUs (AMD EPYC).", "r²SCAN phonons and phonon-limited resistivity, in the DFT code (4 atoms): 757 s on 32 vCPUs (Intel Xeon).", "PBEsol phonons and phonon-limited resistivity, in the DFT code (4 atoms): 331 s on 32 vCPUs (AMD EPYC).", "RPBE phonons and phonon-limited resistivity, in the DFT code (4 atoms): 755 s on 32 vCPUs (AMD EPYC).", "r²SCAN with spin–orbit coupling phonons and phonon-limited resistivity, in the DFT code (4 atoms): 1,268 s on 32 vCPUs (AMD EPYC)."]}